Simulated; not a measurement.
{"formula": "RhInGa2", "space_group": "Cmcm", "property": "electric field gradients and quadrupole couplings", "method": {"name": "r²SCAN", "program": "dft", "known_error": "In our tests on 74 crystals, 83 quadrupole couplings of various elements lay typically 10% from the measured ones, and within 25% four times in five, though small ones can be far off."}, "notes": ["The gradients are for atoms at rest. Vzz is the tensor's principal value of largest size. A coupling is the size of eQVzz/h, for the isotope's tabulated quadrupole moment Q (Stone, IAEA, INDC(NDS)-0833, 2021).", "Spin–orbit coupling is left out, which can move the gradients at and beside In. In our tests it moved some heavy elements' by next to nothing, and Bi's in Bi₂Se₃ by over half."], "caution": "Some of these results are doubtful; see the notes after them.", "structure": {"cell": {"a": 3.619, "b": 9.379, "c": 8.148}, "sites": [["Rh", "4c", 0, 0.227, 0.25], ["In", "4c", 0, 0.9452, 0.25], ["Ga", "8f", 0, 0.3544, 0.5422]], "relaxed_in": "r²SCAN", "starting_structure": "a calculated one from the Alexandria database"}, "values": {"sites": {"Rh": {"Vzz_1e21_V_per_m2": -5.2, "asymmetry": 0.97}, "In": {"Vzz_1e21_V_per_m2": -21.0, "asymmetry": 0.65, "isotope": "115In", "quadrupole_coupling_size_MHz": 391, "highest_NQR_line_MHz": 63.0}, "Ga": {"Vzz_1e21_V_per_m2": -4.79, "asymmetry": 0.65, "Vzz_axis": "along c", "isotope": "69Ga", "quadrupole_coupling_size_MHz": 19.8, "highest_NQR_line_MHz": 10.6}}}, "ground_state": {"method": "r²SCAN", "program": "dft", "energy_above_hull_meV_per_atom": 11, "magnetic_order": "none"}, "notes_on_the_results": {"notes": ["By Löwdin's projections, Ga's p orbital along the axis of Vzz holds 0.75 electrons, and the two across it 0.66 each on average. These counts move charge from anions to cations, so they compare only between sites with like neighbours, and to about 0.03 electron. In our tests an imbalance of under 0.2 electron followed the gradient poorly.", "At Rh and In, a coarser mesh of k-points may change the gradient by up to a quarter, or by 0.04 × 10²¹ V/m² where it is small.", "Where the asymmetry is near 1, Vzz's sign and axis say little."]}, "run_times": {"this_property": ["r²SCAN single point with electric field gradients, 2 runs (8 atoms): 11 s (1,512 k-points) and 22 s (3,024 k-points) on 16 vCPUs (AMD EPYC).", "r²SCAN single point (8 atoms, 640 k-points): 27 s on 4 vCPUs (AMD EPYC).", "Together these used 11 vCPU-minutes."]}}